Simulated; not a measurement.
{"formula": "SrMn3(PO4)3", "space_group": "Imma", "property": "dielectric response", "method": {"name": "r²SCAN+U (U = 1.7 eV on Mn) finite displacements for the vibrations and the Born charges, by forces and Berry phases, and PBEsol+U (U = 3.9 eV on Mn) perturbation theory for the electronic permittivity, at 0 K, in its magnetic order", "program": "dft", "known_error": "In our tests on magnetic insulators, nearly all with a U, PBEsol's electronic permittivity on its own structures was typically 17% above the measured one (17 crystals, whose mean errors ran from 5 to 40%), and in CrN, where it stood in as it does here, both permittivities were about 35% above those of one measured film."}, "notes": ["The indices and the reflectance, at normal incidence, hold well below the gap and above the vibrations, and the polarisability is by Clausius and Mossotti's relation. A single permittivity is a mean over directions, and the single index and the reflectance follow from the mean electronic permittivity. The principal indices are listed lowest first, and the birefringence is their spread.", "Tensors have x along a and y in the plane of a and b, and a Born tensor is that of the atom at its site's listed position, with a row for each direction of the field. An element's sites are numbered in the structure's order.", "The listed frequencies are harmonic, at Γ and transverse, with each degenerate set given once. Stability away from Γ wasn't calculated.", "The remaining notes are on the crystal's structure and ground state.", "In our tests on oxides of divalent Mn or Ni, the gap in r²SCAN with a U was mostly too narrow, by up to 1.8 eV.", "r²SCAN+U can choose the wrong magnetic order, or give one to a crystal that really has none."], "caution": "Some of these results are doubtful; see the notes after them.", "structure": {"cell": {"a": 10.303, "b": 13.914, "c": 6.633}, "sites": [["Sr", "4e", 0, 0.25, 0.3948], ["Mn", "4a", 0, 0, 0], ["Mn", "8g", 0.25, 0.6323, 0.25], ["P", "4e", 0, 0.25, 0.9087], ["P", "8g", 0.25, 0.0734, 0.25], ["O", "8h", 0, 0.1604, 0.0411], ["O", "8i", 0.1173, 0.25, 0.7614], ["O", "16j", 0.1387, -0.0006, 0.1983], ["O", "16j", 0.2053, 0.1338, 0.4279]], "relaxed_in": "r²SCAN+U (U = 1.7 eV on Mn)", "starting_structure": "a measured one from the Crystallography Open Database"}, "values": {"static_permittivity": 9.74, "electronic_permittivity": 4.07, "ionic_permittivity": 5.67, "refractive_index": 2.02, "principal_refractive_indices": [1.816, 2.01, 2.207], "birefringence": 0.391, "reflectance_below_the_gap": 0.114, "electronic_polarisability_Å3_per_formula_unit": 28.7, "static_permittivity_tensor": [[11.7, 0, 0], [0, 8.15, 0], [0, 0, 9.4]], "electronic_permittivity_tensor": [[4.87, 0, 0], [0, 3.3, 0], [0, 0, 4.04]], "born_charges_e": [{"site": "Sr", "mean": 2.55, "tensor": [[2.61, 0, 0], [0, 2.35, 0], [0, 0, 2.68]]}, {"site": "Mn1", "mean": 3.45, "tensor": [[4.59, 0, 0], [0, 2.61, 0.4], [0, 0.43, 3.16]]}, {"site": "Mn2", "mean": 2.5, "tensor": [[2.17, 0, 0.25], [0, 2.62, 0], [0.19, 0, 2.72]]}, {"site": "P1", "mean": 3.58, "tensor": [[3.74, 0, 0], [0, 3.44, 0], [0, 0, 3.55]]}, {"site": "P2", "mean": 3.86, "tensor": [[4.5, 0, 0.24], [0, 3.25, 0], [1.06, 0, 3.82]]}, {"site": "O1", "mean": -1.78, "tensor": [[-1.2, 0, 0], [0, -2.51, 0.45], [0, 0.42, -1.64]]}, {"site": "O2", "mean": -2.01, "tensor": [[-2.5, 0, 0.67], [0, -1.8, 0], [0.58, 0, -1.72]]}, {"site": "O3", "mean": -1.95, "tensor": [[-2.79, -1.23, -1.17], [-0.37, -1.41, -0.11], [-1.3, -0.75, -1.66]]}, {"site": "O4", "mean": -1.73, "tensor": [[-1.43, 0.29, 0.06], [0.37, -1.47, -0.37], [0.04, -0.45, -2.28]]}], "infrared_active_frequencies_cm-1": [96, 115, 115, 118, 128, 137, 155, 164, 186, 189, 189, 197, 203, 206, 223, 231, 253, 254, 260, 278, 283, 295, 310, 411, 415, 418, 455, 467, 532, 533, 560, 574, 581, 587, 606, 637, 841, 851, 925, 956, 960, 1034, 1053, 1089, 1110, 1117], "permittivity_that_each_adds": [0.09, 0.36, 0.0, 0.02, 0.1, 0.47, 0.15, 0.11, 0.01, 0.31, 0.51, 0.34, 0.04, 0.33, 0.06, 0.1, 0.13, 0.04, 0.26, 0.33, 0.02, 0.39, 0.01, 0.02, 0.26, 0.04, 0.0, 0.01, 0.03, 0.09, 0.0, 0.0, 0.0, 0.09, 0.04, 0.03, 0.38, 0.13, 0.03, 0.01, 0.07, 0.08, 0.06, 0.04, 0.01, 0.07], "other_optical_frequencies_cm-1": [83, 85, 94, 97, 99, 122, 130, 134, 136, 147, 170, 174, 184, 190, 198, 202, 206, 206, 221, 238, 240, 251, 252, 258, 265, 270, 277, 281, 310, 321, 326, 338, 377, 416, 430, 431, 446, 450, 470, 472, 475, 512, 540, 548, 549, 573, 580, 608, 616, 621, 638, 818, 909, 925, 927, 931, 967, 991, 1021, 1043, 1063, 1078, 1093, 1102, 1103], "highest_polar_longitudinal_frequency_cm-1": 1164}, "ground_state": {"method": "r²SCAN+U", "program": "dft", "energy_above_hull_meV_per_atom": 0, "magnetic_order": "antiferromagnetic"}, "notes_on_the_results": {"notes": ["Perturbation theory here doesn't take r²SCAN with spin, so the electronic permittivity is PBEsol+U's, on the same structure. HSE06 gave no electronic permittivity. One of its runs stopped before its end. So PBEsol stood in for HSE06, with a U of 3.9 eV on Mn. In our tests PBEsol+U's value was 8 to 34% above HSE06's in seven magnets, and 81% in one with a narrow gap, so it doesn't compare well with another crystal's in HSE06.", "Of the 5.67 that the ions add to the mean permittivity, 0.51 comes from the vibration at 189 cm⁻¹ (kinetic energy 70% O, 18% Mn and 11% P) and 0.47 from that at 137 cm⁻¹ (38% Mn, 32% O, 16% P and 14% Sr). The lowest vibration that adds 0.1 or more is at 115 cm⁻¹ (82% Sr), and adds 0.36. The polar vibrations' mean frequency, weighted by what each adds and taken over inverse squares, is 204 cm⁻¹. That leaves out those under 115 cm⁻¹, which together add only 0.09.", "The lowest optical vibration's kinetic energy is 41% Mn, 40% O and 19% P, and the highest one's 56% O and 44% P.", "With so narrow a gap the electronic permittivity can be far off.", "The structure's symmetry forbids piezoelectricity.", "A comparison in PBEsol, with a U of 3.9 eV on Mn, on the crystal relaxed again, gave no result. This cell's response would need more memory than we allow. That relaxation, and any run in PBEsol with phonons or Berry phases, count in this record's times, but not in its values."]}, "run_times": {"this_property": ["r²SCAN+U finite-difference Γ-point phonons with their ground state (76 atoms, 54 k-points, spin-polarised): 9.6 h on 16 vCPUs (AMD EPYC).", "r²SCAN+U single point with Berry-phase polarisation, 35 runs (76 atoms, 72 k-points, spin-polarised): 11 to 27 min each on 32 vCPUs (AMD EPYC), summing to 13 h.", "HSE06 single point, unfinished (76 atoms, 12 k-points, spin-polarised): 20 h on 16 vCPUs (AMD EPYC).", "PBEsol+U single point, 5 runs (76 atoms, spin-polarised): from 28 s (12 k-points) to 78 s (64 k-points) on 16 vCPUs (AMD EPYC), summing to 3.8 min.", "PBEsol+U search for the lowest filling of the orbitals (76 atoms, 4 k-points, spin-polarised, light settings): 62 s on 4 vCPUs (AMD EPYC).", "PBEsol+U single point with band energies, 4 runs (76 atoms, 54 k-points, spin-polarised): from 63 s (bands at 16 k-points) to 2.5 min (bands at 58 k-points) on 16 vCPUs (AMD EPYC), summing to 6.8 min.", "PBEsol+U DFPT permittivity and Born charges with their ground state (76 atoms, 54 k-points, 96-point k-mesh for the field's response in a reduced basis, spin-polarised): 46 min on 32 vCPUs (Intel Xeon).", "PBEsol+U relaxation (76 atoms, 24 k-points, spin-polarised, 6 steps): 71 s on 16 vCPUs (AMD EPYC).", "PBEsol+U DFPT Γ-point phonons, permittivity and Born charges with their ground state, out of memory (76 atoms, 54 k-points, spin-polarised): 4.8 min on 16 vCPUs (AMD EPYC).", "Together these used 913 vCPU-hours."]}}